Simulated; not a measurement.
{"formula": "Pd3Ag2Se2", "space_group": "C2/m", "property": "electric field gradients and quadrupole couplings", "method": {"name": "r²SCAN", "program": "dft", "known_error": "In our tests on 74 crystals, 83 quadrupole couplings of various elements lay typically 10% from the measured ones, and within 25% four times in five, though small ones can be far off."}, "notes": ["The gradients are for atoms at rest. Vzz is the tensor's principal value of largest size. A site's number counts its element's sites in the structure's order."], "caution": "Some of these results are doubtful; see the notes after them.", "values": {"sites": {"Pd1": {"Vzz_1e21_V_per_m2": null}, "Pd2": {"Vzz_1e21_V_per_m2": null}, "Ag": {"Vzz_1e21_V_per_m2": -1.75, "asymmetry": 0.74, "Vzz_axis": "at 41° to its shortest bond (to Pd)"}, "Se": {"Vzz_1e21_V_per_m2": 9.5, "asymmetry": 0.13}}}, "structure": {"cell": {"a": 11, "b": 3.617, "c": 6.812, "beta": 113.91}, "sites": [["Pd", "2a", 0, 0, 0], ["Pd", "4i", 0.1354, 0, 0.4532], ["Ag", "4i", 0.4143, 0, 0.2739], ["Se", "4i", 0.3292, 0, 0.8121]], "relaxed_in": "r²SCAN", "starting_structure": "a calculated one from the Alexandria database"}, "ground_state": {"method": "r²SCAN", "program": "dft", "energy_above_hull_meV_per_atom": 101, "magnetic_order": "none"}, "notes_on_the_results": {"notes": ["In 10²¹ V/m², Vzz comes out as −3.27 (asymmetry 0.06) at Pd1 and −2.16 (asymmetry 0.96) at Pd2. That isn't given as a value, since it's what is left of large parts that cancel, on which our codes have disagreed.", "By Löwdin's projections, Ag's d orbitals hold 9.88 electrons, and dxy + dx²−y² − (dxz + dyz)/2 − dz² is +0.01, with z along the axis of Vzz. These counts move charge from anions to cations, so they compare only between sites with like neighbours, and to about 0.03 electron. A positive imbalance makes Vzz more positive, but uneven p orbitals, which aren't counted, often outweigh it.", "At Se, a coarser mesh of k-points may change the gradient by up to a quarter, or by 0.04 × 10²¹ V/m² where it is small.", "Where the asymmetry is near 1, Vzz's sign and axis say little."]}, "run_times": {"this_property": ["r²SCAN single point with electric field gradients, 2 runs (7 atoms): 27 s (1,600 k-points) and 53 s (3,240 k-points) on 16 vCPUs (Intel Xeon).", "r²SCAN single point (7 atoms, 800 k-points): 21 s on 16 vCPUs (Intel Xeon).", "Together these used 27 vCPU-minutes."]}}